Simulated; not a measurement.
{"formula": "Ba2LaTaO6", "space_group": "R-3", "property": "lattice thermal conductivity", "of": {"temperature_K": 600}, "method": {"name": "the phonons' Boltzmann equation by relaxation times, with three-phonon and isotope scattering, and wave-like tunnelling between branches, on forces from r²SCAN", "program": "The DFT code and phono3py 4.13, with our own scripts for the force constants", "known_error": "In our tests near 300 K, some in PBEsol, crystals that were too anharmonic for this method or had imaginary modes came out at 0.3 to 4 times the measured value."}, "notes": ["The crystal is taken as perfectly ordered, and any mixing of its elements on one kind of site, as in a solid solution, would usually lower the conductivity, and greatly if their masses differ widely.", "Wavevectors q are in the reciprocal axes of the conventional cell.", "The values leave out spin–orbit coupling.", "The remaining notes are on the crystal's structure and ground state.", "In a wide-gap oxide of Ti, V, Nb, Ta, Mo or W, the gap in r²SCAN is typically 0 to 15% below the measured edge of absorption, by our tests."], "caution": "Some of these results are doubtful; see the notes after them.", "values": {"conductivity_W_per_m_K": null}, "structure": {"cell": {"a": 6.156, "c": 14.806}, "sites": [["Ba", "6c", 0, 0, 0.2525], ["La", "3a", 0, 0, 0], ["Ta", "3b", 0, 0, 0.5], ["O", "18f", 0.034, 0.4571, 0.2444]], "relaxed_in": "r²SCAN", "starting_structure": "a calculated one from the Materials Project"}, "ground_state": {"method": "r²SCAN", "program": "dft", "energy_above_hull_meV_per_atom": 0, "magnetic_order": "none"}, "notes_on_the_results": {"notes": ["The conductivity isn't settled, since the fitted force constants give imaginary phonons, among them a long sound wave of 10i cm⁻¹ at q = (1/9, 0, 0) (in the Brillouin zone of R-3), with 37% of its kinetic energy on Ba, 31% on O, 17% on Ta and 15% on La, which may be the fit's error or a real instability.", "With the imaginary modes simply left out, phono3py gives 0.89 W/(m K) at 600 K, as a mean over directions, with principal values from 0.82 to 0.92. That is by relaxation times and tunnelling, and without four-phonon scattering. It may be far off, and counts as no value. In our test in DFT, five real crystals with modes of up to 110i cm⁻¹ came out at 0.3 to 1.9 times their measured conductivities.", "A separate calculation of its harmonic spectrum, by frozen waves, found no imaginary mode at its own wavevectors."]}, "run_times": {"this_property": ["Drawing of randomly displaced supercells: 1 s on 4 vCPUs (Intel Xeon).", "r²SCAN single point, 124 runs: from 11 s (30 atoms, 2×2×2 k-mesh) to 40 s (40 atoms, 2×2×2 k-mesh) on 4 vCPUs (AMD EPYC), summing to 42 min.", "r²SCAN single point, 22 runs (50 atoms): from 9 s to 16 s (both of those: 2×2×2 k-mesh) on 16 vCPUs (AMD EPYC), summing to 4.4 min.", "r²SCAN DFPT permittivity and Born charges with their ground state (10 atoms, 4×4×4 k-mesh, further k-points of its own for the field's response): 10 s on 16 vCPUs (AMD EPYC).", "phono3py, harmonic phonons, after a fit of force constants to given forces (10 atoms, 1,215 q-points): 35 s on 16 vCPUs (AMD EPYC).", "phono3py, phonon Boltzmann transport by relaxation times with three-phonon scattering, after a fit of force constants to given forces (10 atoms, 1,215 q-points): 2.8 min on 16 vCPUs (AMD EPYC).", "Together these used 4.9 vCPU-hours."]}}